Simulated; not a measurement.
{"formula": "Sr2NiIrZn6", "space_group": "R-3m", "property": "Bader charges", "method": {"name": "r²SCAN, with Bader's analysis of the density", "program": "our DFT code", "known_error": "In our tests on over 100 crystals, our DFT code's and VASP's mean charges of an element differed by 0.01 e in the median, and by about 0.3 e at most, in perchlorates, where our DFT code's match a calculation with all the electrons."}, "notes": ["A Bader charge is not an oxidation state: in a salt it's usually smaller, and in an alloy it also counts how the atoms share the space.", "Our own script averages the atoms' charges, and gives any maximum of the density on a bond between two like atoms of a non-metal or metalloid to those atoms.", "Electrons between the atoms, as in an electride, count as an atom's unless the density has a maximum there.", "The values leave out spin–orbit coupling."], "values": {"mean_charges_e": {"Sr": 1.41, "Ni": -0.72, "Ir": -1.52, "Zn": -0.1}, "mean_basin_volumes_Å3": {"Sr": 20.4, "Ni": 16.6, "Ir": 28.2, "Zn": 19.4}}, "structure": {"cell": {"a": 6.363, "c": 17.296}, "sites": [["Sr", "6c", 0, 0, 0.2108], ["Ni", "3a", 0, 0, 0], ["Ir", "3b", 0, 0, 0.5], ["Zn", "18h", 0.1464, 0.8536, 0.6075]], "relaxed_in": "r²SCAN", "starting_structure": "a calculated one from the Alexandria database"}, "ground_state": {"method": "r²SCAN", "program": "our DFT code", "energy_above_hull_meV_per_atom": 5, "magnetic_order": "none"}, "notes_on_the_results": {"notes": ["The remaining notes are on the crystal's structure and ground state.", "The crystal's relaxation began in space group C2/m with 10 atoms in the primitive cell, and ended within 0.03 Å of the higher symmetry of space group R-3m."]}, "run_times": {"this_property": ["Our DFT code, r²SCAN single point with Bader charges (10 atoms, 448 k-points): 20 s on 16 vCPUs (AMD EPYC)."]}}